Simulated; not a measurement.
{"material": "amorphous Sb₁₇Te₈₃", "family": "chalcogenide glasses", "design": {"Ge": 0, "As": 0, "Sb": 17, "Si": 0, "Ga": 0, "chalcogens": {"Te": 100}}, "nominal_atomic_percent": {"Sb": 17, "Te": 83.0}, "method": "One small cell of this glass, which a learned potential quenched from the melt. r²SCAN-D3 in the DFT code relaxed the atoms without spin, in a cell whose volume the potential had set, and HSE06 was run on the result. A gap lies between a cell's highest filled and lowest empty levels at Γ. The gap without tail states leaves about four orbitals per hundred atoms out of each band. The formation energy is from the elements' crystals, with no correction. The quench is many orders of magnitude faster than any real melt's, and the glass has no hydrogen or pores, so a deposited film may be denser or lighter. This composition may crystallise or unmix when it is really melted. In tests r²SCAN-D3 lowered the potential's resting cells by 20 to 75 meV/atom, so the potential's structures are approximate. No glass with Sb and without Ge was compared with measurements. In such selenides this potential has given Sb four Se at 2.72 Å, where measured Ge–Ga–Sb–Se glasses have three at 2.58 Å, so this network may be its artefact.", "check_against_measurements": "None of these values has been checked against measurements.", "atoms_in_the_cell": {"Sb": 14, "Te": 68}, "shows_crystalline_order": false, "formation_energy_ev_per_atom": 0.061, "r2scan_gap_ev": 0.294, "r2scan_gap_without_tail_states_ev": 0.697, "hse06_gap_ev": 0.407, "hse06_gap_without_tail_states_ev": 0.92, "relaxation": {"converged": true, "steps": 17, "energy_change_ev": -3.542, "largest_force_left_ev_per_angstrom": 0.059}, "structure_from_the_learned_potential": {"cubic_cell_side_angstrom": 14.167, "positions_angstrom": {"Sb": [[5.731, 5.03, 5.568], [12.929, 0.063, 13.199], [13.53, 9.354, 1.546], [2.491, 10.743, 5.927], [11.823, 8.34, 10.774], [5.018, 4.677, 12.48], [0.392, 5.748, 3.517], [5.557, 14.057, 1.903], [10.731, 12.384, 8.792], [9.14, 0.264, 5.625], [13.613, 6.002, 8.274], [11.934, 8.687, 5.452], [3.811, 4.267, 9.835], [7.433, 2.441, 8.478]], "Te": [[7.601, 5.612, 11.543], [1.048, 3.526, 11.192], [3.558, 11.98, 9.725], [3.97, 2.163, 3.069], [3.049, 9.264, 9.122], [13.511, 8.873, 8.123], [9.104, 8.209, 7.664], [0.045, 2.661, 6.983], [10.069, 2.916, 7.29], [3.107, 5.983, 1.645], [9.019, 11.139, 3.311], [2.323, 6.428, 7.306], [4.729, 11.391, 13.054], [11.502, 3.991, 11.556], [10.519, 7.167, 13.115], [13.21, 12.634, 2.91], [2.017, 9.755, 0.268], [8.093, 13.455, 8.2], [0.887, 10.839, 11.955], [8.539, 9.048, 13.814], [12.455, 10.636, 12.802], [12.16, 5.835, 5.211], [9.518, 9.97, 9.987], [3.182, 0.859, 7.057], [10.027, 1.053, 2.553], [10.377, 14.15, 11.121], [2.317, 3.208, 13.807], [7.079, 10.212, 7.02], [5.982, 1.59, 12.396], [10.656, 6.005, 9.193], [13.422, 6.565, 1.022], [8.782, 3.088, 11.652], [12.249, 2.719, 14.014], [4.503, 1.507, 9.725], [2.175, 0.197, 4.291], [8.905, 3.742, 3.653], [5.539, 4.648, 2.273], [6.722, 9.314, 4.434], [8.514, 5.986, 5.398], [3.321, 0.585, 13.416], [14.081, 12.003, 9.125], [5.367, 8.236, 10.292], [3.621, 8.644, 2.493], [10.623, 8.815, 2.754], [0.036, 2.922, 2.696], [0.429, 0.429, 10.341], [10.867, 12.033, 5.452], [6.539, 11.265, 0.97], [6.353, 5.224, 8.432], [6.379, 2.131, 5.826], [8.896, 12.336, 12.709], [0.233, 12.513, 6.3], [0.377, 6.308, 11.015], [4.422, 7.857, 5.438], [3.138, 11.776, 3.367], [12.574, 2.117, 4.759], [12.262, 1.539, 8.777], [11.085, 12.827, 1.006], [7.304, 7.0, 1.338], [6.555, 12.247, 11.043], [0.397, 8.897, 4.282], [9.43, 5.191, 1.322], [2.683, 4.193, 5.707], [4.195, 7.455, 12.654], [7.718, 1.341, 0.792], [6.783, 13.168, 4.37], [4.674, 12.576, 7.145], [0.884, 13.748, 0.965]]}}, "structure_relaxed_by_dft": {"cubic_cell_side_angstrom": 14.167, "positions_angstrom": {"Sb": [[5.54, 5.386, 5.601], [12.837, 13.804, 12.927], [13.47, 9.376, 1.737], [1.951, 10.908, 6.076], [11.841, 7.994, 10.376], [5.34, 4.867, 12.57], [0.505, 5.586, 3.617], [5.403, 14.107, 1.87], [10.793, 12.56, 8.751], [8.968, 0.3, 5.474], [13.496, 5.333, 8.021], [12.036, 8.577, 5.684], [4.134, 4.551, 9.871], [7.552, 2.553, 8.391]], "Te": [[7.873, 5.681, 11.518], [1.678, 3.303, 11.481], [3.858, 12.38, 9.49], [3.886, 2.312, 2.95], [2.658, 9.839, 9.498], [13.723, 8.517, 8.233], [9.041, 8.369, 7.608], [0.157, 2.521, 7.429], [10.239, 2.77, 7.031], [2.979, 5.962, 1.505], [9.323, 10.629, 3.431], [2.021, 6.202, 7.472], [4.608, 11.478, 12.844], [11.802, 4.17, 11.723], [10.61, 7.234, 13.261], [13.312, 12.618, 2.655], [2.105, 9.853, 0.368], [8.124, 13.64, 8.177], [0.094, 10.024, 12.008], [8.637, 9.184, 13.848], [11.878, 10.295, 13.395], [12.313, 5.64, 5.343], [9.724, 10.004, 9.97], [3.414, 1.021, 6.667], [10.235, 1.681, 2.711], [10.202, 14.006, 11.229], [2.591, 2.941, 0.042], [7.351, 10.654, 7.028], [6.227, 1.599, 12.371], [10.505, 5.979, 8.973], [13.566, 6.487, 1.121], [8.786, 3.051, 11.362], [12.418, 2.37, 13.696], [4.736, 1.764, 9.573], [1.944, 0.444, 4.206], [8.65, 4.089, 3.756], [5.436, 4.878, 2.427], [6.608, 9.248, 4.718], [8.183, 6.743, 5.016], [3.738, 0.36, 13.254], [13.962, 11.726, 9.532], [4.801, 8.083, 9.754], [3.827, 8.584, 2.126], [10.879, 8.351, 2.889], [0.028, 2.938, 2.592], [0.422, 0.087, 10.64], [11.148, 11.695, 5.301], [6.294, 11.295, 0.872], [6.572, 5.36, 8.376], [6.866, 2.274, 5.515], [8.583, 12.547, 13.036], [14.164, 12.815, 6.685], [0.138, 5.64, 11.461], [4.311, 7.969, 5.9], [2.626, 11.969, 3.509], [12.36, 2.038, 4.497], [12.069, 1.503, 8.8], [10.958, 13.283, 1.374], [7.244, 7.121, 1.113], [6.709, 11.969, 10.961], [0.478, 8.845, 4.454], [9.323, 5.267, 1.101], [2.684, 4.139, 5.716], [4.638, 7.726, 12.518], [7.317, 1.728, 0.882], [6.949, 12.867, 4.028], [4.649, 12.642, 6.796], [0.892, 13.617, 0.66]]}}, "run_times": ["a learned potential's quench at 0.5 K/ps in LAMMPS, 4 melts to a run, 4 runs (400 atoms): 4,263 to 4,365 s each on 4 vCPUs (AMD EPYC).", "a learned potential's quench of 6 small cells in LAMMPS (81 atoms): 247 s on 4 vCPUs (AMD EPYC).", "r²SCAN-D3 relaxation, 6 runs (81 to 82 atoms): 382 to 2,061 s each on 16 vCPUs (Intel Xeon).", "r²SCAN-D3 single point, 6 runs (81 to 82 atoms): 47 to 91 s each on 16 vCPUs (Intel Xeon).", "HSE06 single point, 6 runs (81 to 82 atoms): 503 to 1,131 s each on 16 vCPUs (Intel Xeon)."]}